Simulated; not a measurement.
{"material": "amorphous Si₀.₆Ge₀.₄O₂ on GaN", "family": "amorphous insulators on GaN and silicon carbide", "design": {"channel": "GaN", "host": "Si", "guest": "Ge", "share": 0.4, "nitrogen": 0}, "what": "one cell of amorphous Si₀.₆Ge₀.₄O₂", "formula": "Ge15O76Si23", "method": "Quenched from the melt with the learned potential PET-MAD, which also gave the vibrations, and relaxed with its cell in r²SCAN (our DFT code). The gap with vibrations is from one snapshot, so its difference from the gap at rest is noisy. A gap is at Γ. It passes over one filled level for every 20 anions, and up to as many empty ones that are spread over fewer than ten atoms. The optical permittivity is from r²SCAN in VASP.", "check_against_measurements": {"summary": "Barriers for holes were compared with 18 photoemission values from three groups, mostly of simple oxides on GaN. A change of insulator within one group's values was 0.63 eV off, against 1.03 eV for predicting no change, but among the metal oxides alone it was hardly better than predicting no change. Barriers for electrons failed the same check (1.6 eV off, no better than no change), and oxynitrides, the interface's own dipole and the other properties are unchecked.", "properties": {"barrier for holes": {"bar": "missed, with an error in a change of 0.63 eV, where 0.5 was allowed and predicting no change gives 1.03", "least_change_taken_as_resolved": "0.65 eV"}}, "failed": {"barrier for electrons": "an error in a change of 1.63 eV, against a bar of 0.50 and 1.60 for predicting no change"}}, "known_limit": "Against 12 measured cases on GaN and SiC, ten of this method's conduction edges were within about 0.8 eV, as often high as low. MgO's was about 3 eV too low, and that of an oxide of Al and Ti 1.5 eV too high. So a change in the barrier for electrons between insulators was no better than predicting none.", "caveats": ["By our own rule, a cell is partly crystallised if its cations' strongest Bragg peak is over half a perfect crystal's. Glassy ones have 0.15 to 0.4 of it, and some lie between.", "The hybrid's gaps of these glasses can miss those of real films by about 2 eV either way. Silica's is 9.9 eV against a measured 8.9 (Afanas'ev and Stesmans, 2000), and MgO's barriers on GaN are 2.3 eV for holes and 0.1 for electrons, against a measured 1.2 and 2.8 (Supardan and colleagues, 2019)."], "quench_ps": 13.8, "partly_crystallised": false, "density_g_cm3": 2.581, "optical_permittivity_zz": 2.181, "gap_ev": {"r2scan": 5.007, "hse06": 6.215, "dielectric_dependent_pbe0": 9.27, "dielectric_dependent_pbe0_with_vibrations": 8.904}, "cations": {"Ge": {"anions_around": 4.0, "median_bond_angstrom": 1.745}, "Si": {"anions_around": 4.0, "median_bond_angstrom": 1.62}}, "largest_force_left_ev_angstrom": 0.028, "structure_from_learned_potential": {"lattice_angstrom": [[12.303, 0.0, 0.0], [0.0, 12.303, 0.0], [0.0, 0.0, 12.303]], "sites_fractional": [["O", 0.349, 0.8563, 0.1745], ["Ge", 0.9986, 0.1665, 0.3091], ["O", 0.1369, 0.8683, 0.2232], ["O", 0.7924, 0.4045, 0.9629], ["Si", 0.6229, 0.108, 0.8813], ["O", 0.5374, 0.8558, 0.2981], ["O", 0.6643, 0.4955, 0.4783], ["O", 0.9619, 0.5329, 0.8723], ["Si", 0.1737, 0.5736, 0.1104], ["O", 0.4343, 0.3615, 0.7458], ["O", 0.2074, 0.3253, 0.9819], ["Si", 0.279, 0.4644, 0.4568], ["O", 0.21, 0.1267, 0.5764], ["Si", 0.3967, 0.6733, 0.4401], ["O", 0.5723, 0.0389, 0.3967], ["O", 0.3575, 0.7633, 0.3552], ["Ge", 0.5506, 0.8519, 0.8498], ["Si", 0.4528, 0.2899, 0.8536], ["O", 0.3578, 0.2027, 0.8669], ["Si", 0.0086, 0.3517, 0.671], ["O", 0.8272, 0.8994, 0.9057], ["O", 0.0803, 0.1895, 0.421], ["O", 0.0888, 0.9193, 0.7366], ["O", 0.6425, 0.1226, 0.0101], ["O", 0.0014, 0.4446, 0.5783], ["Si", 0.6216, 0.9167, 0.3813], ["O", 0.2974, 0.0129, 0.9384], ["O", 0.6665, 0.1651, 0.2159], ["Si", 0.7726, 0.792, 0.9637], ["O", 0.4067, 0.0705, 0.5318], ["O", 0.2186, 0.6777, 0.1767], ["Si", 0.0206, 0.7652, 0.4756], ["O", 0.0138, 0.0321, 0.2707], ["O", 0.7503, 0.3732, 0.2192], ["O", 0.2842, 0.3588, 0.3782], ["O", 0.9809, 0.4474, 0.363], ["O", 0.7945, 0.0198, 0.1223], ["Ge", 0.3132, 0.8724, 0.9347], ["Si", 0.9976, 0.9407, 0.6433], ["O", 0.3548, 0.3219, 0.1612], ["O", 0.5112, 0.3949, 0.3196], ["Si", 0.4411, 0.4184, 0.6294], ["Si", 0.64, 0.8205, 0.6278], ["O", 0.07, 0.6138, 0.0372], ["Ge", 0.743, 0.2522, 0.298], ["Ge", 0.7975, 0.9701, 0.7858], ["O", 0.6763, 0.6925, 0.6165], ["O", 0.1521, 0.7734, 0.4649], ["O", 0.9262, 0.8566, 0.1795], ["O", 0.3719, 0.9812, 0.3447], ["O", 0.1635, 0.7205, 0.6606], ["Ge", 0.393, 0.3169, 0.2969], ["O", 0.4394, 0.3715, 0.9576], ["O", 0.3423, 0.708, 0.5542], ["Si", 0.2278, 0.8062, 0.153], ["Ge", 0.9082, 0.4021, 0.878], ["O", 0.7366, 0.0946, 0.8154], ["O", 0.6273, 0.8687, 0.5049], ["O", 0.6614, 0.7706, 0.8929], ["Ge", 0.3222, 0.3862, 0.0383], ["Ge", 0.1361, 0.7922, 0.7783], ["O", 0.5268, 0.6716, 0.4522], ["Ge", 0.8235, 0.3601, 0.0958], ["Si", 0.0845, 0.1446, 0.5435], ["O", 0.2786, 0.5221, 0.0461], ["O", 0.323, 0.0448, 0.731], ["O", 0.1598, 0.5151, 0.4604], ["O", 0.9704, 0.8251, 0.584], ["O", 0.9371, 0.4391, 0.1271], ["O", 0.2671, 0.9092, 0.5792], ["O", 0.158, 0.151, 0.8397], ["O", 0.9058, 0.0073, 0.708], ["Si", 0.7306, 0.1308, 0.1054], ["Ge", 0.0263, 0.4077, 0.2338], ["O", 0.7317, 0.8867, 0.6925], ["O", 0.2142, 0.8245, 0.0237], ["O", 0.0426, 0.7314, 0.8615], ["O", 0.7374, 0.9065, 0.3171], ["O", 0.1125, 0.364, 0.7555], ["Si", 0.0295, 0.5122, 0.4687], ["O", 0.4464, 0.8227, 0.9416], ["Ge", 0.1235, 0.2849, 0.876], ["Ge", 0.5897, 0.3805, 0.4382], ["O", 0.558, 0.995, 0.8608], ["Ge", 0.7901, 0.8944, 0.1844], ["O", 0.8655, 0.6968, 0.9696], ["Si", 0.9844, 0.6433, 0.9395], ["O", 0.2703, 0.8113, 0.8158], ["O", 0.9944, 0.3021, 0.9346], ["O", 0.4247, 0.1869, 0.3424], ["O", 0.3582, 0.5544, 0.4028], ["Si", 0.4063, 0.8663, 0.2919], ["O", 0.032, 0.0243, 0.5484], ["O", 0.3204, 0.4373, 0.5795], ["Si", 0.4445, 0.0743, 0.405], ["O", 0.9848, 0.6373, 0.4723], ["O", 0.533, 0.8268, 0.7092], ["O", 0.9807, 0.8385, 0.3748], ["O", 0.5642, 0.2199, 0.8432], ["Si", 0.3008, 0.0349, 0.6022], ["O", 0.8961, 0.3625, 0.742], ["O", 0.0452, 0.2668, 0.2196], ["Ge", 0.5965, 0.597, 0.551], ["O", 0.5066, 0.3397, 0.5456], ["O", 0.0206, 0.2314, 0.6188], ["Si", 0.017, 0.9006, 0.2648], ["O", 0.8273, 0.2185, 0.0821], ["O", 0.8623, 0.1882, 0.3386], ["O", 0.1405, 0.4824, 0.2], ["Si", 0.2813, 0.1008, 0.842], ["O", 0.7286, 0.811, 0.0879], ["O", 0.5059, 0.5337, 0.6409], ["Si", 0.2349, 0.7815, 0.5668], ["O", 0.6828, 0.2768, 0.4217]]}, "structure_after_r2scan": {"lattice_angstrom": [[12.792, 0.484, 0.014], [0.484, 12.17, 0.126], [0.014, 0.126, 12.217]], "sites_fractional": [["O", 0.3508, 0.8369, 0.1803], ["Ge", 0.9942, 0.1706, 0.3031], ["O", 0.1398, 0.87, 0.2138], ["O", 0.8039, 0.4247, 0.9621], ["Si", 0.6199, 0.095, 0.879], ["O", 0.5363, 0.8428, 0.2993], ["O", 0.6518, 0.4811, 0.4788], ["O", 0.9793, 0.5388, 0.8804], ["Si", 0.1706, 0.574, 0.118], ["O", 0.4234, 0.3482, 0.7423], ["O", 0.2058, 0.3232, 0.9867], ["Si", 0.2791, 0.4749, 0.4546], ["O", 0.2054, 0.1273, 0.5696], ["Si", 0.3909, 0.6768, 0.4527], ["O", 0.5656, 0.0253, 0.3967], ["O", 0.3579, 0.7836, 0.3791], ["Ge", 0.5552, 0.8492, 0.8566], ["Si", 0.4412, 0.2801, 0.8549], ["O", 0.3544, 0.1936, 0.8694], ["Si", 0.0153, 0.3638, 0.6731], ["O", 0.819, 0.9009, 0.8939], ["O", 0.0715, 0.1908, 0.4157], ["O", 0.0734, 0.9283, 0.7451], ["O", 0.6832, 0.1152, 0.9892], ["O", 0.0097, 0.4605, 0.5808], ["Si", 0.6196, 0.9016, 0.3773], ["O", 0.3036, 0.002, 0.9393], ["O", 0.6731, 0.1817, 0.196], ["Si", 0.7754, 0.7974, 0.9632], ["O", 0.3961, 0.0513, 0.5246], ["O", 0.2172, 0.67, 0.189], ["Si", 0.0275, 0.7755, 0.4751], ["O", 0.0162, 0.0393, 0.2535], ["O", 0.7513, 0.3846, 0.216], ["O", 0.2877, 0.3698, 0.3759], ["O", 0.9873, 0.4583, 0.3653], ["O", 0.8144, 0.03, 0.1379], ["Ge", 0.3175, 0.8593, 0.9313], ["Si", 0.992, 0.9498, 0.6438], ["O", 0.3546, 0.3162, 0.1618], ["O", 0.5039, 0.3952, 0.3168], ["Si", 0.4371, 0.4115, 0.6287], ["Si", 0.6477, 0.8046, 0.6271], ["O", 0.0683, 0.6245, 0.0501], ["Ge", 0.742, 0.2576, 0.2884], ["Ge", 0.7866, 0.9552, 0.7635], ["O", 0.6655, 0.6697, 0.6262], ["O", 0.1545, 0.7711, 0.47], ["O", 0.9333, 0.8534, 0.1829], ["O", 0.3782, 0.991, 0.3216], ["O", 0.1573, 0.7245, 0.6695], ["Ge", 0.3934, 0.3199, 0.2972], ["O", 0.4245, 0.3658, 0.9547], ["O", 0.3353, 0.7005, 0.5694], ["Si", 0.2341, 0.7969, 0.1567], ["Ge", 0.9186, 0.4157, 0.8818], ["O", 0.6969, 0.0686, 0.7759], ["O", 0.6336, 0.8483, 0.5007], ["O", 0.6678, 0.768, 0.9011], ["Ge", 0.3141, 0.3823, 0.0389], ["Ge", 0.1303, 0.7993, 0.7863], ["O", 0.5158, 0.6657, 0.4649], ["Ge", 0.8292, 0.3726, 0.0965], ["Si", 0.0826, 0.1511, 0.5415], ["O", 0.2694, 0.5212, 0.0463], ["O", 0.321, 0.0422, 0.728], ["O", 0.1601, 0.5229, 0.4587], ["O", 0.9765, 0.8346, 0.5835], ["O", 0.9316, 0.4531, 0.1319], ["O", 0.2555, 0.9075, 0.5846], ["O", 0.1631, 0.1495, 0.8455], ["O", 0.8872, 0.0097, 0.6945], ["Si", 0.7491, 0.1392, 0.0954], ["Ge", 0.0239, 0.415, 0.234], ["O", 0.7508, 0.8507, 0.6795], ["O", 0.2303, 0.8073, 0.0246], ["O", 0.0423, 0.7407, 0.8706], ["O", 0.7314, 0.8969, 0.3118], ["O", 0.1153, 0.366, 0.7579], ["Si", 0.035, 0.5234, 0.4673], ["O", 0.4471, 0.8025, 0.9255], ["Ge", 0.1265, 0.2858, 0.8808], ["Ge", 0.5811, 0.3716, 0.4357], ["O", 0.5525, 0.9878, 0.8958], ["Ge", 0.8001, 0.8984, 0.1868], ["O", 0.8702, 0.7009, 0.9742], ["Si", 0.9893, 0.6506, 0.9469], ["O", 0.2608, 0.816, 0.8136], ["O", 0.0012, 0.3065, 0.9387], ["O", 0.4285, 0.1907, 0.3526], ["O", 0.3506, 0.5668, 0.402], ["Si", 0.4093, 0.8643, 0.2924], ["O", 0.0305, 0.0356, 0.5539], ["O", 0.322, 0.4436, 0.5771], ["Si", 0.4418, 0.068, 0.4013], ["O", 0.9887, 0.6518, 0.4662], ["O", 0.5507, 0.8402, 0.7121], ["O", 0.9933, 0.8581, 0.3753], ["O", 0.5528, 0.2099, 0.8533], ["Si", 0.2945, 0.0298, 0.5997], ["O", 0.9068, 0.3815, 0.7445], ["O", 0.0375, 0.2724, 0.2153], ["Ge", 0.5879, 0.5825, 0.5592], ["O", 0.5025, 0.331, 0.5435], ["O", 0.0252, 0.244, 0.6177], ["Si", 0.0228, 0.9063, 0.2563], ["O", 0.8356, 0.2293, 0.076], ["O", 0.8616, 0.194, 0.3329], ["O", 0.1375, 0.4766, 0.2006], ["Si", 0.2837, 0.0949, 0.8433], ["O", 0.7376, 0.8286, 0.0868], ["O", 0.5021, 0.5195, 0.648], ["Si", 0.2288, 0.7797, 0.576], ["O", 0.6759, 0.2666, 0.4113]]}, "run_times": ["r²SCAN and HSE06 on the channel's crystal in our DFT code (4 atoms): 11 s on 16 vCPUs (Intel Xeon).", "melt, quench and vibrations of the glass with PET-MAD, 6 runs (114 atoms): 1,279 to 2,424 s each on 4 vCPUs (AMD EPYC, Intel Xeon).", "r²SCAN relaxation of the glass in our DFT code, 6 runs (114 atoms): 92 to 279 s each on 16 vCPUs (AMD EPYC, Intel Xeon).", "levels of the glass in our DFT code, once with HSE06 and twice with dielectric-dependent PBE0, 6 runs (114 atoms): 265 to 495 s each on 16 vCPUs (AMD EPYC, Intel Xeon).", "melt and quench of the insulator on the channel with PET-MAD, 10 runs (297 atoms): 797 to 2,267 s each on 16 vCPUs (AMD EPYC, Intel Xeon).", "r²SCAN relaxation of the stack in our DFT code, 10 runs (387 atoms): 276 to 1,215 s each on 16 vCPUs (AMD EPYC, Intel Xeon)."]}